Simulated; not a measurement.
{"formula": "HfTeSe", "space_group": "P2_1/m", "property": "plasma frequency and Fermi velocity", "method": {"name": "r²SCAN+rVV10", "program": "The DFT code and BoltzTraP2 26.3.1", "known_error": "In our tests on 28 metals, its plasma frequencies missed the measured ones by 13% in the median and were mostly too high, most of all in the magnets Fe and FeSn, at 1.7 and 2.6 times the measured."}, "caution": "Some of these results are doubtful; see the notes after them.", "values": {"plasma_frequency_eV": null, "rms_fermi_velocity_1e5_m_per_s": null, "resistivity_times_mean_free_path_1e-16_ohm_m2": null}, "structure": {"cell": {"a": 6.692, "b": 3.868, "c": 6.633, "beta": 91.86}, "sites": [["Hf", "2e", 0.2409, 0.25, 0.0043], ["Te", "2e", 0.592, 0.25, 0.2668], ["Se", "2e", 0.9085, 0.25, 0.7696]], "relaxed_in": "r²SCAN+rVV10", "starting_structure": "a calculated one from the Alexandria database"}, "ground_state": {"method": "r²SCAN+rVV10", "program": "dft", "energy_above_hull_meV_per_atom": 10, "magnetic_order": "none"}, "notes_on_the_results": {"notes": ["BoltzTraP2 interpolated the bands from 6698 irreducible k-points. The sums over the Fermi surface are at 300 K, without spin–orbit coupling. The plasma frequency is Drude's, unscreened. All electrons are taken to have one mean free path λ, which isn't calculated. Correlations that make electrons heavier are left out. The figures below failed a check, so they are only a guide, and aren't given as values.", "The plasma frequency is 0.29 eV along b, 0.22 along a and 0.09 normal to the ab plane, with a root mean square of 0.22. The root-mean-square velocity is 2.25 × 10⁵ m/s. On their own k-mesh, these sums have 0.010 states per eV and atom at the Fermi level.", "The resistivity times λ is 1700 × 10⁻¹⁶ Ω m² along b, 2400 normal to the bc plane and 9200 along c, with a harmonic mean of 2700. A product of over 999 isn't given as a value, since it is only rough, and the k-mesh's noise can make it far too low.", "With under 0.02 states per eV and atom at the Fermi level the sums are unsure, since the k-meshes may miss or misjudge such small pockets of carriers. The valence and conduction bands overlap by next to nothing, if at all, so the number of carriers depends strongly on the temperature.", "A plasma frequency under 0.2 eV may be mostly the k-mesh's noise.", "The remaining notes are on the crystal's structure and ground state.", "The ground state's bands, in r²SCAN+rVV10, touch or overlap only slightly, and that functional can close a real gap.", "Spin–orbit coupling takes the ground state's density of states at the Fermi level from 0.02 to 0.04 per eV per atom."]}, "run_times": {"this_property": ["r²SCAN+rVV10 single point with band energies, 11 runs (6 atoms, 240 k-points): from 7 s (bands at 320 k-points) to 58 s (bands at 2,376 k-points) on 16 vCPUs, summing to 5.3 min.", "BoltzTraP2, band interpolation and Boltzmann transport, 4 runs (6 atoms, 5 bands): from 3 s (117 irreducible k-points) to 28 s (2,376 irreducible k-points) on 4 vCPUs (AMD EPYC), summing to 38 s.", "BoltzTraP2, band interpolation and Boltzmann transport (6 atoms, 5 bands, 6,698 irreducible k-points): 3.2 min on 32 vCPUs (AMD EPYC).", "Together these used 3.2 vCPU-hours."]}}